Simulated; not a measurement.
{"formula": "ZnInGaS4", "space_group": "I-4", "property": "band gap under pressure", "method": {"name": "r²SCAN, from cells of slightly less and more volume with the shape and atoms relaxed, at 0 K", "program": "dft", "known_error": "In our tests of r²SCAN on nine mostly stiff crystals without moments, the gap's dE/d ln V was on average 1.0 eV from the measured one and its dE/dP 7 meV per GPa, though a soft crystal's error per GPa can be many times that."}, "notes": ["The remaining notes are on the crystal's structure and ground state.", "The gap in r²SCAN is typically 20 to 30% too narrow, by our tests."], "structure": {"cell": {"a": 5.522, "c": 10.468}, "sites": [["Zn", "2a", 0, 0, 0], ["In", "2b", 0, 0, 0.5], ["Ga", "2c", 0, 0.5, 0.25], ["S", "8g", 0.2374, 0.2412, 0.1348]], "relaxed_in": "r²SCAN", "starting_structure": "a calculated one, made by putting other elements into a structure from the Materials Project or the Crystallography Open Database and relaxing it with the learned potential PET-OMat"}, "values": {"gap_slope_with_pressure_meV_per_GPa": 60.2, "gap_slope_with_log_volume_eV": -2.67, "least_direct_gap_slope_with_log_volume_eV": -2.67, "hydrostatic_bulk_modulus_GPa": 44.4}, "ground_state": {"method": "r²SCAN", "program": "dft", "energy_above_hull_meV_per_atom": 3, "band_gap_eV": 2.46, "magnetic_order": "none"}, "notes_on_the_results": {"notes": ["With 2% less and more volume (steps of 0.02 in ln V), and the shape and atoms relaxed, the pressure changes by +0.92 and −0.86 GPa, which is a bulk modulus of 44.4 GPa. Each 1% of volume changes a by 0.38% and c by 0.24%.", "The r²SCAN gap changes by +51 meV when squeezed and by −56 meV when stretched, so dE/d ln V is −2.67 eV and dE/dP is 60.2 meV per GPa.", "The gap stays direct, so the least direct gap has nearly the same slope."]}, "run_times": {"this_property": ["r²SCAN relaxation in a fixed cell, 5 runs (7 atoms, 245 k-points): from 7 s (1 step) to 13 s (4 steps) on 16 vCPUs (AMD EPYC), summing to 49 s.", "r²SCAN single point with band energies, 3 runs (7 atoms, bands at 24 k-points): from 8 s to 11 s (both of those: 4×4×4 k-mesh) on 4 vCPUs (AMD EPYC), summing to 28 s.", "Together these used 15 vCPU-minutes."]}}